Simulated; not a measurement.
{"formula": "Rb4CdSb2", "space_group": "R-3m", "property": "spin–orbit splittings at the band edges", "method": {"name": "r²SCAN with spin–orbit coupling", "program": "dft", "known_error": "In our tests on 11 semiconductors with no atom heavier than tellurium, r²SCAN's split-off energies were typically 5% under the measured ones (in Carrier and Wei, arXiv:cond-mat/0403409), while its gaps are usually too narrow, and its spin splittings have had only one test against measurement (Sakano et al., arXiv:1205.3005)."}, "notes": ["The bands, and so the gap, were made self-consistent with spin–orbit coupling, with no atom moved.", "The crystal has an inversion, which with time reversal keeps every level twofold, so no band's spins are split.", "The remaining notes are on the crystal's structure and ground state.", "Without spin–orbit coupling, a narrow gap in r²SCAN+rVV10 of a compound of Sb, Te, Hg or Tl can be too wide as well as too narrow."], "values": {"r²SCAN_gap_without_the_coupling_eV": 1.09, "r²SCAN_gap_with_the_coupling_eV": 1.03, "valence_top_at": "Γ", "conduction_bottom_at": "Γ", "valence_spin_splitting_meV": 0, "valence_spin_splitting_coefficient_α_eV_Å": 0, "conduction_spin_splitting_meV": 0, "conduction_spin_splitting_coefficient_α_eV_Å": 0}, "structure": {"cell": {"a": 6.248, "c": 30.25}, "sites": [["Rb", "6c", 0, 0, 0.2081], ["Rb", "6c", 0, 0, 0.3834], ["Cd", "3a", 0, 0, 0], ["Sb", "6c", 0, 0, 0.0877]], "relaxed_in": "r²SCAN+rVV10", "starting_structure": "a calculated one, made by putting other elements into a structure from the Materials Project or the Crystallography Open Database and relaxing it with the learned potential PET-OMat"}, "ground_state": {"method": "r²SCAN+rVV10", "program": "dft", "energy_above_hull_meV_per_atom": 0, "magnetic_order": "none"}, "notes_on_the_results": {"notes": ["Without the coupling, neither edge is a threefold level that lies clear of the other bands, so no split-off energy is given."]}, "run_times": {"this_property": ["r²SCAN single point, 2 runs (7 atoms): 12 s (108 k-points) and 14 s (32 k-points) on 4 vCPUs (Intel Xeon).", "r²SCAN single point with band energies, 2 runs (7 atoms, 32 k-points): 14 s (bands at 19 k-points) and 20 s (bands at 40 k-points) on 4 vCPUs (Intel Xeon).", "r²SCAN+SOC single point with band energies (7 atoms, 32 k-points, with a search for the band edges over many further k-points): 12 s on 16 vCPUs (Intel Xeon).", "Together these used 7.2 vCPU-minutes."]}}